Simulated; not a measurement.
{"series": "GaN with n Li on cation sites and n P on cation sites, in a cell of 48 formula units, stress-free", "what_changes": "the number n", "about": "These values are gathered from the members' own records, and the series may have further members that aren't given here. A pair of members is compared in the methods that have both. The methods disagree on it if two put it in opposite orders, each by more than any stated margin, and it's otherwise too close to tell if one is within that margin. Signs are counted likewise. A percentage is null where the mean size is within the margin. Agreement between methods doesn't show that they're right.", "quantities": [{"quantity": "the rock salt phase's energy over the wurtzite phase's, in meV per formula unit", "methods_and_checks": ["DFT, from structures that the learned potential PET-MAD proposed. Each semilocal functional has its own relaxations, and any other method is a single point on those of r²SCAN+rVV10. Rock salt's cations are always quasi-random. The nearest checks against measurements follow, for r²SCAN+rVV10. The dopant's share past which rock salt is lower than wurtzite, against where it first appears in films: 33% off on 4 values (mark 25%). This missed our marks. It's 49% against 35 to 40% in AlScN, 37% against 58% in ZnMgO, and 19% against 30% in AlCrN."], "members": [{"member": "n = 0 (Ga48N48)", "r²SCAN+rVV10": 891.3, "r²SCAN": 947.1, "PBEsol": 860.5, "LDA": 880.6, "HSE06": 955.1, "RPA@r²SCAN": 882.7}, {"member": "n = 2 (Ga44Li2P2N48)", "r²SCAN+rVV10": 818.6, "r²SCAN": 869.3, "PBEsol": 775.2, "LDA": 792.3, "HSE06": 877.7}, {"member": "n = 4 (Ga40Li4P4N48)", "note": "Its own record lists a doubt. In r²SCAN, the rock salt phase distorted past our own limit of 0.40 Å rms.", "r²SCAN+rVV10": 653.6, "PBEsol": 608.6, "LDA": 620.9, "HSE06": 702.4}, {"member": "n = 6 (Ga36Li6P6N48)", "note": "Its own record lists a doubt. In r²SCAN, the rock salt phase distorted past our own limit of 0.40 Å rms.", "r²SCAN+rVV10": 599.0, "PBEsol": 544.4, "LDA": 546.1, "HSE06": 653.1}], "agreement": {"margin": 2.0, "all methods": {"on_each_member's_sign": {"agree": 4, "disagree": 0}, "on_each_pair's_order": {"agree": 6, "disagree": 0}}, "PBEsol against r²SCAN+rVV10": {"on_each_member's_sign": {"agree": 4, "disagree": 0}, "on_each_pair's_order": {"agree": 6, "disagree": 0}, "mean_difference": -43.4, "mean_absolute_difference_as_percent_of_the_mean_size": 5.9, "mean_absolute_difference_in_changes_between_members_as_percent_of_their_mean_size": 7.0}, "LDA against r²SCAN+rVV10": {"on_each_member's_sign": {"agree": 4, "disagree": 0}, "on_each_pair's_order": {"agree": 6, "disagree": 0}, "mean_difference": -30.7, "mean_absolute_difference_as_percent_of_the_mean_size": 4.1, "mean_absolute_difference_in_changes_between_members_as_percent_of_their_mean_size": 12.8}, "HSE06 against r²SCAN+rVV10": {"on_each_member's_sign": {"agree": 4, "disagree": 0}, "on_each_pair's_order": {"agree": 6, "disagree": 0}, "mean_difference": 56.5, "mean_absolute_difference_as_percent_of_the_mean_size": 7.6, "mean_absolute_difference_in_changes_between_members_as_percent_of_their_mean_size": 4.8}, "r²SCAN against r²SCAN+rVV10": {"on_each_member's_sign": {"agree": 2, "disagree": 0}, "on_each_pair's_order": {"agree": 1, "disagree": 0}, "mean_difference": 53.2, "mean_absolute_difference_as_percent_of_the_mean_size": 6.2, "mean_absolute_difference_in_changes_between_members_as_percent_of_their_mean_size": 7.0}}}, {"quantity": "the wurtzite phase's gap, in eV", "methods_and_checks": ["DFT, from structures that the learned potential PET-MAD proposed. Each semilocal functional has its own relaxations, and any other method is a single point on those of r²SCAN+rVV10. The gap counts a defect's level. The nearest checks against measurements follow. The HSE06 gap, against AlScN, AlBN, AlYN and ZnMgO films: 12% off on 13 values (mark 10%); the changes are 39% off; 7 of 8 go the right way. This missed our marks."], "members": [{"member": "n = 0 (Ga48N48)", "r²SCAN+rVV10": 2.37, "r²SCAN": 2.36, "PBEsol": 1.89, "LDA": 2.13, "HSE06": 3.26, "G₀W₀@r²SCAN": 3.6}, {"member": "n = 2 (Ga44Li2P2N48)", "r²SCAN+rVV10": 2.07, "r²SCAN": 2.06, "PBEsol": 1.6, "LDA": 1.82, "HSE06": 2.98}, {"member": "n = 4 (Ga40Li4P4N48)", "r²SCAN+rVV10": 1.2, "r²SCAN": 1.21, "PBEsol": 0.8, "LDA": 0.89, "HSE06": 2.07}, {"member": "n = 6 (Ga36Li6P6N48)", "r²SCAN+rVV10": 1.43, "r²SCAN": 1.43, "PBEsol": 1.03, "LDA": 1.19, "HSE06": 2.31}], "agreement": {"margin": 0.03, "all methods": {"on_each_member's_sign": {"agree": 4, "disagree": 0}, "on_each_pair's_order": {"agree": 6, "disagree": 0}}, "r²SCAN against r²SCAN+rVV10": {"on_each_member's_sign": {"agree": 4, "disagree": 0}, "on_each_pair's_order": {"agree": 6, "disagree": 0}, "mean_difference": -0.0025, "mean_absolute_difference_as_percent_of_the_mean_size": 0.4, "mean_absolute_difference_in_changes_between_members_as_percent_of_their_mean_size": 1.7}, "PBEsol against r²SCAN+rVV10": {"on_each_member's_sign": {"agree": 4, "disagree": 0}, "on_each_pair's_order": {"agree": 6, "disagree": 0}, "mean_difference": -0.437, "mean_absolute_difference_as_percent_of_the_mean_size": 24.8, "mean_absolute_difference_in_changes_between_members_as_percent_of_their_mean_size": 7.5}, "LDA against r²SCAN+rVV10": {"on_each_member's_sign": {"agree": 4, "disagree": 0}, "on_each_pair's_order": {"agree": 6, "disagree": 0}, "mean_difference": -0.26, "mean_absolute_difference_as_percent_of_the_mean_size": 14.7, "mean_absolute_difference_in_changes_between_members_as_percent_of_their_mean_size": 5.3}, "HSE06 against r²SCAN+rVV10": {"on_each_member's_sign": {"agree": 4, "disagree": 0}, "on_each_pair's_order": {"agree": 6, "disagree": 0}, "mean_difference": 0.887, "mean_absolute_difference_as_percent_of_the_mean_size": 50.2, "mean_absolute_difference_in_changes_between_members_as_percent_of_their_mean_size": 3.1}}}, {"quantity": "the barrier to uniform reversal by the layered hexagonal structure, in meV per formula unit", "methods_and_checks": ["DFT, from structures that the learned potential PET-MAD proposed. Each semilocal functional has its own relaxations, and any other method is a single point on those of r²SCAN+rVV10. A barrier is its top over the starting state, so it leaves out the larger climb from any lower structure on the way. Barriers have no measured values. The nearest checks against measurements follow, for r²SCAN+rVV10. The steepest slope of a uniform reversal's energy against its polarisation, in stress-free cells, against alloy films' coercive fields: 4.0 times as large on 9 values (mark 50%). This missed our marks. In clamped AlScN it's 6 times. Films switch by nuclei and moving walls. That slope's relative changes, against those of coercive fields: the changes are 39% off; 12 of 14 go the right way. This met our marks."], "members": [{"member": "n = 0 (Ga48N48)", "r²SCAN+rVV10": 490.2, "r²SCAN": 495.4, "PBEsol": 468.1, "LDA": 487.0, "HSE06": 489.7, "RPA@r²SCAN": 488.3}, {"member": "n = 2 (Ga44Li2P2N48)", "r²SCAN+rVV10": 458.8, "r²SCAN": 461.6, "PBEsol": 434.6, "LDA": 449.4, "HSE06": 461.7}, {"member": "n = 4 (Ga40Li4P4N48)", "r²SCAN+rVV10": 360.5, "r²SCAN": 368.7, "PBEsol": 336.6, "LDA": 344.8, "HSE06": 365.5}, {"member": "n = 6 (Ga36Li6P6N48)", "r²SCAN+rVV10": 357.7, "r²SCAN": 363.9, "PBEsol": 335.2, "LDA": 341.7, "HSE06": 368.8}], "agreement": {"margin": 2.0, "all methods": {"on_each_member's_sign": {"agree": 4, "disagree": 0}, "on_each_pair's_order": {"agree": 5, "disagree": 1}}, "r²SCAN against r²SCAN+rVV10": {"on_each_member's_sign": {"agree": 4, "disagree": 0}, "on_each_pair's_order": {"agree": 6, "disagree": 0}, "mean_difference": 5.6, "mean_absolute_difference_as_percent_of_the_mean_size": 1.3, "mean_absolute_difference_in_changes_between_members_as_percent_of_their_mean_size": 3.5}, "PBEsol against r²SCAN+rVV10": {"on_each_member's_sign": {"agree": 4, "disagree": 0}, "on_each_pair's_order": {"agree": 5, "disagree": 0, "too_close_to_tell": 1}, "mean_difference": -23.2, "mean_absolute_difference_as_percent_of_the_mean_size": 5.6, "mean_absolute_difference_in_changes_between_members_as_percent_of_their_mean_size": 1.6}, "LDA against r²SCAN+rVV10": {"on_each_member's_sign": {"agree": 4, "disagree": 0}, "on_each_pair's_order": {"agree": 6, "disagree": 0}, "mean_difference": -11.1, "mean_absolute_difference_as_percent_of_the_mean_size": 2.7, "mean_absolute_difference_in_changes_between_members_as_percent_of_their_mean_size": 9.0}, "HSE06 against r²SCAN+rVV10": {"on_each_member's_sign": {"agree": 4, "disagree": 0}, "on_each_pair's_order": {"agree": 5, "disagree": 1}, "mean_difference": 4.62, "mean_absolute_difference_as_percent_of_the_mean_size": 1.2, "mean_absolute_difference_in_changes_between_members_as_percent_of_their_mean_size": 7.4}}}, {"quantity": "the barrier on the lowest free path found, in meV per formula unit", "methods_and_checks": ["DFT, from structures that the learned potential PET-MAD proposed. Each semilocal functional has its own relaxations, and any other method is a single point on those of r²SCAN+rVV10. A barrier is its top over the starting state, so it leaves out the larger climb from any lower structure on the way. On a free path the rows of atoms needn't reverse in step, so its barrier depends on the cell's size. The main method is r²SCAN+rVV10. The other methods have only the saddle that is highest in the main one. Barriers have no measured values. The nearest checks against measurements follow, for r²SCAN+rVV10. The steepest slope of a uniform reversal's energy against its polarisation, in stress-free cells, against alloy films' coercive fields: 4.0 times as large on 9 values (mark 50%). This missed our marks. In clamped AlScN it's 6 times. Films switch by nuclei and moving walls. That slope's relative changes, against those of coercive fields: the changes are 39% off; 12 of 14 go the right way. This met our marks."], "members": [{"member": "n = 0 (Ga48N48)", "r²SCAN+rVV10": 126.2, "r²SCAN": 120.0, "PBEsol": 118.5, "LDA": 126.6, "HSE06": 116.4}, {"member": "n = 2 (Ga44Li2P2N48)", "r²SCAN+rVV10": 116.3, "r²SCAN": 110.6, "PBEsol": 109.4, "LDA": 116.6, "HSE06": 107.3}, {"member": "n = 4 (Ga40Li4P4N48)", "r²SCAN+rVV10": 77.6, "r²SCAN": 73.2, "PBEsol": 73.7, "LDA": 78.1, "HSE06": 69.5}, {"member": "n = 6 (Ga36Li6P6N48)", "r²SCAN+rVV10": 85.8, "r²SCAN": 82.9, "PBEsol": 86.2, "LDA": 89.6, "HSE06": 86.8}], "agreement": {"margin": 2.0, "all methods": {"on_each_member's_sign": {"agree": 4, "disagree": 0}, "on_each_pair's_order": {"agree": 6, "disagree": 0}}, "r²SCAN against r²SCAN+rVV10": {"on_each_member's_sign": {"agree": 4, "disagree": 0}, "on_each_pair's_order": {"agree": 6, "disagree": 0}, "mean_difference": -4.8, "mean_absolute_difference_as_percent_of_the_mean_size": 4.7, "mean_absolute_difference_in_changes_between_members_as_percent_of_their_mean_size": 6.4}, "PBEsol against r²SCAN+rVV10": {"on_each_member's_sign": {"agree": 4, "disagree": 0}, "on_each_pair's_order": {"agree": 6, "disagree": 0}, "mean_difference": -4.52, "mean_absolute_difference_as_percent_of_the_mean_size": 4.7, "mean_absolute_difference_in_changes_between_members_as_percent_of_their_mean_size": 15.5}, "LDA against r²SCAN+rVV10": {"on_each_member's_sign": {"agree": 4, "disagree": 0}, "on_each_pair's_order": {"agree": 6, "disagree": 0}, "mean_difference": 1.25, "mean_absolute_difference_as_percent_of_the_mean_size": 1.2, "mean_absolute_difference_in_changes_between_members_as_percent_of_their_mean_size": 6.0}, "HSE06 against r²SCAN+rVV10": {"on_each_member's_sign": {"agree": 4, "disagree": 0}, "on_each_pair's_order": {"agree": 6, "disagree": 0}, "mean_difference": -6.47, "mean_absolute_difference_as_percent_of_the_mean_size": 6.9, "mean_absolute_difference_in_changes_between_members_as_percent_of_their_mean_size": 18.9}}}, {"quantity": "the polarisation that reverses by the layered hexagonal structure, in μC/cm²", "methods_and_checks": ["DFT, from structures that the learned potential PET-MAD proposed. Each semilocal functional has its own relaxations, and any other method is a single point on those of r²SCAN+rVV10. The nearest checks against measurements follow, for r²SCAN+rVV10. The polarisation, against the remanent one of AlScN, AlBN, AlYN, AlGdN, GaScN and ZnMgO films: 7% off on 15 values (mark 10%); the changes are 37% off; 6 of 6 go the right way. This met our marks."], "members": [{"member": "n = 0 (Ga48N48)", "r²SCAN+rVV10": 134.2, "r²SCAN": 133.5, "PBEsol": 133.7, "LDA": 136.6}, {"member": "n = 2 (Ga44Li2P2N48)", "r²SCAN+rVV10": 135.5, "r²SCAN": 134.8, "PBEsol": 135.1, "LDA": 137.9}, {"member": "n = 4 (Ga40Li4P4N48)", "r²SCAN+rVV10": 136.4, "r²SCAN": 135.6, "PBEsol": 136.0, "LDA": 138.8}, {"member": "n = 6 (Ga36Li6P6N48)", "note": "No value, for a reason that its own record gives."}], "agreement": {"margin": 0.3, "all methods": {"on_each_member's_sign": {"agree": 3, "disagree": 0}, "on_each_pair's_order": {"agree": 3, "disagree": 0}}, "r²SCAN against r²SCAN+rVV10": {"on_each_member's_sign": {"agree": 3, "disagree": 0}, "on_each_pair's_order": {"agree": 3, "disagree": 0}, "mean_difference": -0.733, "mean_absolute_difference_as_percent_of_the_mean_size": 0.5, "mean_absolute_difference_in_changes_between_members_as_percent_of_their_mean_size": 4.5}, "PBEsol against r²SCAN+rVV10": {"on_each_member's_sign": {"agree": 3, "disagree": 0}, "on_each_pair's_order": {"agree": 3, "disagree": 0}, "mean_difference": -0.433, "mean_absolute_difference_as_percent_of_the_mean_size": 0.3, "mean_absolute_difference_in_changes_between_members_as_percent_of_their_mean_size": 4.5}, "LDA against r²SCAN+rVV10": {"on_each_member's_sign": {"agree": 3, "disagree": 0}, "on_each_pair's_order": {"agree": 3, "disagree": 0}, "mean_difference": 2.4, "mean_absolute_difference_as_percent_of_the_mean_size": 1.8, "mean_absolute_difference_in_changes_between_members_as_percent_of_their_mean_size": 0.0}}}]}